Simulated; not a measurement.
{"what": "The passage of one H₂ molecule from the gas through monolayer 1H-WS₂ with a vacancy of one W and three of its S neighbours (cut from the upper face).", "series": ["Gases through monolayer 1H-WS₂ with a vacancy of one W and three of its S neighbours (cut from the upper face) (the gas changes)", "H₂ through openings in monolayer 1H-WS₂ (the opening changes)"], "method": "Plane-wave PAW DFT in VASP 6.6.1, with Gaussian smearing of 0.01 eV, and a correction of the energy for the cell's dipole. Structures, and every value that names no other method, are from r²SCAN+rVV10 on Γ alone, at its own lattice constant. Structures, paths and vibrations are on quicker settings (450 eV, coarser grids and softer datasets), and the values under energies are single points at 500 eV. At each minimum and top the next lower total moment was tried too. So was the next higher, if the free guest and the empty sheet have that much, if moments were opposed, or if the gap for turning a spin was under 1.2 eV. Where a low-lying state had two or more unpaired electrons on separate atoms, one start with those opposed was tried as well. The values of HSE06+D3(BJ), rev-vdW-DF2, RPBE+D3(0) are single points at those structures, from r²SCAN+rVV10's lowest spin state and any of another total within 0.4 eV, and not their own minima or saddles. D3 is added by the library dftd3, with no three-body term. Each value under energies includes the change that r²SCAN+rVV10 gave on a shifted 2×2 k-mesh. The periodic cell is neutral, with one guest, and the sheet free-standing, with no substrate or field. Spin is collinear, with no spin–orbit coupling. Energies are static, with no zero-point or thermal terms, except where they say so.", "search": "The learned potential PET-MAD-S 1.6 proposed the structures. It relaxed the gas from 36 random places and turns within the sheet, each at a fixed height and within 2.0 Å of the defect's middle, and from ten above it. From 4 of the lowest of those in which the gas and the sheet stayed whole, it pulled the gas out to both sides, which gave no whole way through. For its well, r²SCAN+rVV10 also relaxed the gas from just over that middle, in two turns. Minima were relaxed in r²SCAN+rVV10 with every atom free and the cell fixed. No way was tried on which the gas comes out in pieces or changes atoms with the sheet, and reactions weren't searched for, so a lower route or minimum may exist.", "lab_check": "This kind missed four of its five marks against measurements, in r²SCAN+rVV10, one of them only for want of two rates. The barriers out of bilayer silica's cage for Ar, Kr and Xe are 1% under, 11% over and 22% over those that we infer from release temperatures on Ru (Zhong et al., Adv. Funct. Mater. 29, 1806583), so their rise from Ar to Xe is 57% too steep. Ten wells on graphene are 19% deeper in all than values scaled from graphite's, and neon's twice as deep. Three wells' heights are within 4%. Of twelve measured limits on rates through perfect sheets, ten are met, and for two we have no rate. We found no measured barrier for a known vacancy, boundary or hole, so those are unchecked.", "known_errors": "The search can miss a lower path or minimum. Eight random cases were searched again, harder and from another seed: seven gave the same within 2 meV, and one a top 16% higher. In cells 1.8 times as large, three cases on graphene and h-BN had tops and wells within 7%. The other functionals are at the main one's lattice constant, so part of their spread is strain. In graphene and h-BN, RPBE gains about 0.8 eV for each Å by which the sheet's bonds lengthen in all, which can be most of a low barrier, and rev-vdW-DF2 a third of that. On the chalcogenides that turns the relaxations' noise into up to 0.01 eV, or all of helium's well. ", "definitions": "Energies count from the free, relaxed gas and the empty sheet, unless they say otherwise. The path runs from above the sheet to below it. A height is that of the gas's centre of mass over the sheet's middle plane, as that lies about the opening. A well is a minimum in which the gas is whole, and none of its atoms lies within 1.2 times their covalent radii's sum of one of the sheet's. A minimum that fails that test counts as bonded, but for a noble gas's. The energy that is simply called the well's is that of the lowest before the path's first hump, or where the faces are alike, of any deeper one after its last, whose mirror image would come first. One within the opening is any between the first and last humps, and can lie outside the sheet. The contacts are the shortest, and the tightest for the atoms' covalent radii, and needn't be whole shells. An element's widening is the mean move, away from the gas and within the sheet's plane, of its atom that is nearest to the gas and any up to 0.3 Å further. A tilt is the angle of the molecule's axis from the upward normal.", "empty_sheet": {"cell": "W26S51", "lattice_constant_A": 3.175, "faces_are_alike": false, "widest_straight_channel_radius_to_the_nuclei_A": 1.71, "cell_moment_muB": 0, "gap_between_the_cells_levels_at_Γ_eV": {"r²SCAN+rVV10": 0.99, "HSE06+D3(BJ)": 1.38}, "about": "It was relaxed from the lowest form that an earlier search, in our DFT code, had found from starts near the plain cut. One whose atoms have hopped to other sites could be lower.", "largest_move_as_the_opening_relaxed_A": 2.45, "rebuilt": "The form that is used here has moved one S from a height of -1.6 to 0.8 Å."}, "free_gas": {"bonds_A": ["H–H 0.742"], "moment_muB": 0}, "outcome": "There is no barrier to give, as the learned potential found no way on which the gas came through whole and left the sheet's atoms in their places. DFT didn't test that. The search met a minimum in which the gas has broken, 0.38 eV under the free gas in r²SCAN+rVV10, which includes any change in the sheet's own form. The barrier to that wasn't calculated.", "energies": {"well_over_the_free_gas_eV": {"r²SCAN+rVV10": -0.063, "HSE06+D3(BJ)": -0.099, "rev-vdW-DF2": -0.072, "RPBE+D3(0)": -0.095}, "bonded_minimum_over_the_free_gas_eV": {"r²SCAN+rVV10": -0.38, "HSE06+D3(BJ)": -0.37, "rev-vdW-DF2": -0.44, "RPBE+D3(0)": -0.42}}, "agreement": {"well_over_the_free_gas": "The 4 functionals span 0.036 eV (57% of r²SCAN+rVV10's value), and agree on the sign."}, "well": {"height_A": 3.33, "from_the_axis_A": 1.85, "tilt_degrees": 77, "own_bonds_A": ["H–H 0.744"], "closest_contacts_A": ["H to W 3.78", "H to S 3.24", "H to S 3.37", "H to W 3.99", "H to S 3.51", "H to S 3.53"], "bader_charge_e": -0.01, "largest_move_of_a_sheet_atom_A": 0.01, "cell_moment_muB": 0, "gap_between_the_cells_levels_at_Γ_eV": {"r²SCAN+rVV10": 0.99, "HSE06+D3(BJ)": 1.38}}, "bonded_minimum": {"height_A": 0.56, "from_the_axis_A": 1.76, "tilt_degrees": 69, "own_bonds_A": ["H–H 2.256"], "closest_contacts_A": ["H to W 1.87", "H to W 1.88", "H to W 1.89", "H to W 1.92"], "bader_charge_e": -0.67, "largest_move_of_a_sheet_atom_A": 0.41, "cell_moment_muB": 0, "gap_between_the_cells_levels_at_Γ_eV": {"r²SCAN+rVV10": 0.6, "HSE06+D3(BJ)": 0.89}}, "structures": {"about": "Cartesian positions in Å, from r²SCAN+rVV10, of the guest and then of 24 of the sheet's atoms about its way.", "cell": [[14.286, 8.248, 0.0], [-14.286, 8.248, 0.0], [0.0, 0.0, 17.0]], "empty": ["W 3.18 0.02 -0.01", "S 4.72 -0.87 1.55", "W -4.72 2.73 -0.04", "S -2.98 1.72 1.44", "S -3.18 1.83 -1.69", "S 1.17 -0.68 0.84", "W -1.57 2.79 -0.19", "S 0.06 1.61 -1.23", "S -1.56 4.52 1.47", "S -1.61 4.62 -1.67", "W 1.63 2.81 -0.10", "S 3.10 1.85 1.53", "S 3.18 1.78 -1.61", "W 0.01 5.48 -0.07", "S 1.56 4.57 1.51", "S 1.63 4.59 -1.63", "W -1.62 -2.81 -0.10", "S -0.05 -3.61 1.53", "S 0.05 -3.64 -1.61", "W 1.57 -2.76 -0.01", "S -4.69 -0.91 1.47", "S -4.80 -0.91 -1.67", "W -3.20 -0.03 -0.19", "S -1.36 -0.86 -1.23"], "well": ["H -0.31 1.91 3.49", "H 0.41 1.80 3.33", "W 3.18 0.02 -0.01", "S 4.71 -0.87 1.55", "W -4.72 2.72 -0.04", "S -2.98 1.72 1.44", "S -3.18 1.83 -1.69", "S 1.17 -0.68 0.83", "W -1.57 2.79 -0.19", "S 0.06 1.61 -1.23", "S -1.56 4.52 1.47", "S -1.61 4.62 -1.67", "W 1.63 2.81 -0.10", "S 3.10 1.85 1.53", "S 3.18 1.78 -1.62", "W 0.01 5.48 -0.07", "S 1.56 4.57 1.51", "S 1.63 4.59 -1.64", "W -1.62 -2.81 -0.10", "S -0.05 -3.61 1.53", "S 0.04 -3.65 -1.61", "W 1.57 -2.76 -0.01", "S -4.69 -0.91 1.47", "S -4.80 -0.92 -1.67", "W -3.20 -0.03 -0.19", "S -1.36 -0.86 -1.24"], "bonded_minimum": ["H -2.05 -1.17 0.97", "H -1.45 0.84 0.15", "W 3.18 -0.04 -0.03", "S 4.73 -0.88 1.54", "W -4.76 2.74 0.00", "S -3.13 1.81 1.55", "S -3.18 1.83 -1.60", "S 1.19 -0.67 0.92", "W -1.55 2.70 -0.07", "S 0.08 1.67 -1.46", "S -1.53 4.50 1.51", "S -1.60 4.53 -1.62", "W 1.55 2.78 -0.15", "S 3.05 1.83 1.48", "S 3.17 1.74 -1.62", "W 0.00 5.46 -0.06", "S 1.55 4.54 1.49", "S 1.62 4.59 -1.64", "W -1.63 -2.70 -0.12", "S -0.05 -3.54 1.49", "S 0.06 -3.58 -1.60", "W 1.65 -2.71 0.00", "S -4.70 -0.92 1.52", "S -4.74 -0.89 -1.60", "W -3.11 -0.02 -0.06", "S -1.51 -0.93 -1.61"]}, "run_times": ["r²SCAN+rVV10 relaxations of the perfect sheet's unit in VASP, at eight lattice constants (3 atoms): 508 s on 32 vCPUs (AMD EPYC).", "r²SCAN+rVV10 relaxation in VASP, with any trials of other spin states, 6 runs (77 to 79 atoms): 556 to 2,175 s each on 32 vCPUs (AMD EPYC, Intel Xeon).", "r²SCAN+rVV10 relaxation in VASP, with any trials of other spin states (2 atoms): 126 s on 8 vCPUs (AMD EPYC).", "a search for resting places and paths, by the learned potential PET-MAD-S 1.6 (79 atoms): 495 s on 8 vCPUs (Intel Xeon).", "single points in VASP, with any trials of other spin states, by r²SCAN+rVV10, rev-vdW-DF2, RPBE+D3(0), 3 runs (77 to 79 atoms): 4,323 to 7,208 s each on 16 vCPUs (AMD EPYC, Intel Xeon).", "single points in VASP, with any trials of other spin states, by r²SCAN+rVV10, HSE06+D3(BJ), 3 runs (77 to 79 atoms): 3,457 to 11,268 s each on 32 vCPUs (AMD EPYC, Intel Xeon).", "the guest's vibrations by finite differences, in r²SCAN+rVV10, in VASP (2 atoms): 444 s on 8 vCPUs (Intel Xeon).", "single points in VASP, with any trials of other spin states, by r²SCAN+rVV10, rev-vdW-DF2, RPBE+D3(0) (2 atoms): 234 s on 8 vCPUs (AMD EPYC).", "single points in VASP, with any trials of other spin states, by r²SCAN+rVV10, HSE06+D3(BJ) (2 atoms): 165 s on 8 vCPUs (Intel Xeon).", "single points in VASP, with any trials of other spin states, by r²SCAN+rVV10 (2 atoms): 59 s on 8 vCPUs (Intel Xeon)."]}